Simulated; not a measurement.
{"formula": "Na3Co(NO2)6", "space_group": "R-3", "property": "band gap under pressure", "method": {"name": "r²SCAN+U (U = 2.3 eV on Co), from cells of slightly less and more volume with the shape and atoms relaxed, at 0 K", "program": "dft", "known_error": "In our tests of r²SCAN on nine mostly stiff crystals without moments, the gap's dE/d ln V was on average 1.0 eV from the measured one and its dE/dP 7 meV per GPa, though a soft crystal's error per GPa can be many times that."}, "notes": ["The remaining notes are on the crystal's structure and ground state.", "In a compound of low-spin Fe, Co or Ni without moments, the gap in r²SCAN+U can be too wide as well as too narrow."], "structure": {"cell": {"a": 7.812, "c": 14.705}, "sites": [["Na", "3a", 0, 0, 0], ["Na", "6c", 0, 0, 0.2345], ["Co", "3b", 0, 0, 0.5], ["N", "18f", 0.0888, 0.539, 0.2399], ["O", "18f", 0.0717, 0.5348, 0.8002], ["O", "18f", 0.0893, 0.5285, 0.3231]], "relaxed_in": "r²SCAN+U (U = 2.3 eV on Co)", "starting_structure": "a measured one from the Crystallography Open Database"}, "values": {"gap_slope_with_pressure_meV_per_GPa": null, "gap_slope_with_log_volume_eV": null, "least_direct_gap_slope_with_log_volume_eV": null, "hydrostatic_bulk_modulus_GPa": null}, "ground_state": {"method": "r²SCAN+U", "program": "dft", "energy_above_hull_meV_per_atom": 123, "band_gap_eV": 2.97, "magnetic_order": "none"}, "notes_on_the_results": {"notes": ["Under pressure the structure rearranges, with atoms moving by up to 0.14 Å, so the numbers that follow may be far off, and don't count as results. With 2% less and more volume (steps of 0.02 in ln V), and the shape and atoms relaxed, the pressure changes by +0.71 and −0.67 GPa, which is a bulk modulus of 34.6 GPa. Each 1% of volume changes a by 0.35% and c by 0.30%. The r²SCAN+U gap changes by +21 meV when squeezed and by −8 meV when stretched. Those make no single slope. The squeezed side alone gives a dE/d ln V of −1.06 eV and the stretched side −0.41, and neither counts as a result. The least direct gap changes by +21 meV when squeezed and by −8 meV when stretched. Those make no single slope. The squeezed side alone gives a dE/d ln V of −1.06 eV and the stretched side −0.41, and neither counts as a result."]}, "run_times": {"this_property": ["r²SCAN+U relaxation in a fixed cell, 5 runs (22 atoms, 162 k-points): from 9 s (1 step) to 32 s (9 steps) on 16 vCPUs (AMD EPYC), summing to 97 s.", "r²SCAN+U single point with band energies, 3 runs (22 atoms, 162 k-points, bands at 28 k-points): 6 to 9 s each on 16 vCPUs (AMD EPYC), summing to 24 s.", "Together these used 32 vCPU-minutes."]}}